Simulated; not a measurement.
{"formula": "Sn3O2F2", "space_group": "Pnma", "property": "electric field gradients and quadrupole couplings", "method": {"name": "r²SCAN+rVV10", "program": "dft", "known_error": "In our tests on 74 crystals, 83 quadrupole couplings of various elements lay typically 10% from the measured ones, and within 25% four times in five, though small ones can be far off."}, "notes": ["The gradients are for atoms at rest. Vzz is the tensor's principal value of largest size. A coupling is the size of eQVzz/h, for the isotope's tabulated quadrupole moment Q (Stone, IAEA, INDC(NDS)-0833, 2021). A site's number counts its element's sites in the structure's order.", "Spin–orbit coupling is left out, which can move the gradients at and beside Sn. In our tests it moved some heavy elements' by next to nothing, and Bi's in Bi₂Se₃ by over half.", "The remaining notes are on the crystal's structure and ground state.", "The gap in r²SCAN+rVV10 is typically 20 to 30% too narrow, by our tests."], "values": {"sites": {"Sn1": {"Vzz_1e21_V_per_m2": -18.0, "asymmetry": 0.06}, "Sn2": {"Vzz_1e21_V_per_m2": -28.5, "asymmetry": 0.06}, "Sn3": {"Vzz_1e21_V_per_m2": -28.3, "asymmetry": 0.18}, "O": {"Vzz_1e21_V_per_m2": 1.54, "asymmetry": 0.24, "Vzz_axis": "at 30° to its shortest bond (to Sn)", "isotope": "17O", "quadrupole_coupling_size_MHz": 0.956, "highest_NQR_line_MHz": 0.283}, "F1": {"Vzz_1e21_V_per_m2": 8.23, "asymmetry": 0.25}, "F2": {"Vzz_1e21_V_per_m2": 7.15, "asymmetry": 0.27}}}, "structure": {"cell": {"a": 15.859, "b": 5.469, "c": 6.443}, "sites": [["Sn", "4c", 0.0272, 0.25, 0.1712], ["Sn", "4c", 0.1063, 0.25, 0.6788], ["Sn", "4c", 0.3262, 0.25, 0.5497], ["O", "8d", 0.0812, 0.5, 0.9292], ["F", "4c", 0.276, 0.25, 0.2597], ["F", "4c", 0.4749, 0.25, 0.831]], "relaxed_in": "r²SCAN+rVV10", "starting_structure": "a calculated one from the Alexandria database"}, "ground_state": {"method": "r²SCAN+rVV10", "program": "dft", "energy_above_hull_meV_per_atom": 110, "magnetic_order": "none"}, "notes_on_the_results": {"notes": ["By Löwdin's projections, O's p orbital along the axis of Vzz holds 1.64 electrons, and the two across it 1.68 each on average. These counts move charge from anions to cations, so they compare only between sites with like neighbours, and to about 0.03 electron. In our tests an imbalance of under 0.2 electron followed the gradient poorly.", "The remaining notes are on the crystal's structure and ground state.", "Another structure of this formula, one from the Materials Project in space group Pnma too but with its atoms arranged differently, lies 25 meV per atom below the crystal."]}, "run_times": {"this_property": ["r²SCAN+rVV10 single point with electric field gradients (28 atoms, 72 k-points): 24 s on 16 vCPUs (Intel Xeon).", "r²SCAN+rVV10 single point (28 atoms, 72 k-points): 45 s on 16 vCPUs (Intel Xeon).", "Together these used 18 vCPU-minutes."]}}